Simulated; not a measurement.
{"formula": "Pt", "space_group": "P6_3/mmc", "property": "plasma frequency and Fermi velocity", "method": {"name": "r²SCAN", "program": "The DFT code and BoltzTraP2 26.3.1", "known_error": "In our tests on 28 metals, its plasma frequencies missed the measured ones by 13% in the median and were mostly too high, most of all in the magnets Fe and FeSn, at 1.7 and 2.6 times the measured."}, "notes": ["The sums over the Fermi surface are at 300 K, without spin–orbit coupling. The plasma frequency is Drude's, unscreened. All electrons are taken to have one mean free path λ, which isn't calculated. Correlations that make electrons heavier are left out."], "caution": "Some of these results are doubtful; see the notes after them.", "values": {"plasma_frequency_eV": 8.27, "rms_fermi_velocity_1e5_m_per_s": 5.2, "resistivity_times_mean_free_path_1e-16_ohm_m2": 4.26, "lowest_plasma_frequency_eV": 7.25, "highest_plasma_frequency_eV": 8.74, "resistivity_times_mean_free_path_along_best_axis_1e-16_ohm_m2": 3.79, "resistivity_times_mean_free_path_along_worst_axis_1e-16_ohm_m2": 5.66}, "measured": ["Measured on Pt (fcc, Fm-3m): plasma energy 5.15 eV (optical).", "Measured on Pt (Fm-3m): plasma energy 5.15 eV (Drude fit by eye to infrared optical constants)."], "structure": {"cell": {"a": 2.734, "c": 4.76}, "sites": [["Pt", "2c", "1/3", "2/3", 0.25]], "relaxed_in": "r²SCAN", "starting_structure": "a calculated one from the Alexandria database"}, "ground_state": {"method": "r²SCAN", "program": "dft", "energy_above_hull_meV_per_atom": 62, "magnetic_order": "none"}, "notes_on_the_results": {"notes": ["The plasma frequency is 8.74 eV in the ab plane and 7.25 along c, with a root mean square of 8.27. On their own k-mesh, these sums have 1.49 states per eV and atom at the Fermi level.", "The resistivity times λ is 3.79 × 10⁻¹⁶ Ω m² in the ab plane and 5.66 along c, with a harmonic mean of 4.26.", "These figures aren't quite converged: between the two densest k-meshes that were used, the lowest, the middle and the highest plasma frequency differ by 0.40, 0.01 and 0.01 eV, and their root mean square by 1%.", "A check of the slopes at some points suggests that the interpolation makes the plasma frequency about 3% too low.", "The remaining notes are on the crystal's structure and ground state.", "Another structure of this formula, a measured one (COD 4334349) in space group Fm-3m, lies 61 meV per atom below the crystal."]}, "run_times": {"this_property": ["r²SCAN single point with band energies, 12 runs (2 atoms, 1,568 k-points): from 6 s (bands at 198 k-points) to 16 s (bands at 2,720 k-points) on 4 vCPUs (AMD EPYC), summing to 2.1 min.", "BoltzTraP2, band interpolation and Boltzmann transport, 4 runs (2 atoms, 5 bands): from 11 s (198 irreducible k-points) to 91 s (2,912 irreducible k-points) on 4 vCPUs (AMD EPYC), summing to 2.3 min.", "BoltzTraP2, band interpolation and Boltzmann transport (2 atoms, 5 bands, 8,160 irreducible k-points): 6.5 min on 32 vCPUs (AMD EPYC).", "Together these used 3.8 vCPU-hours."]}}